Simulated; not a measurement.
{"series": "The residual resistivity of amorphous Co–Mo", "what_changes": "the share of Mo", "about": "These values are gathered from the members' own records, and the series may have further members that aren't given here. A pair of members is compared in the methods that have both. The methods disagree on it if two put it in opposite orders, each by more than any stated margin, and it's otherwise too close to tell if one is within that margin. Signs are counted likewise. A percentage is null where the mean size is within the margin. Agreement between methods doesn't show that they're right.", "quantities": [{"quantity": "the residual resistivity, in µΩ·cm", "methods_and_checks": ["The Kubo–Greenwood formula on plane-wave DFT in VASP, with our own extrapolation from an added scattering rate η to none, in three glasses of about 140 atoms that a learned potential quenched, with their atoms at rest after relaxations by a learned potential and then PBEsol. The cells' scatter leaves a value unsure by several per cent or more, in all the methods alike, so close members' order is unsure. We haven't tested the size of the glass's cell, or the speed of its quench. This method missed its lab check on glasses. r²SCAN (or PBEsol, for one with moments) was off by a factor of 1.5 on average, where our limit for passing is 1.35, against the measured resistivities of 14 amorphous alloys of transition metals with Si, Al or N. It was too low for 12 of them, and sevenfold too low for the richest in Si. It also put two of Ti with Si in the wrong order, among three pairs that differ only in composition. All were of two elements, only one had N, and none had Cu, Ru, Rh, Ir, B, C, O or two transition metals."], "members": [{"member": "35.0 at.% Mo", "note": "Its moments began parallel, and its electrons' spins never flip. Unaligned moments or spin–orbit coupling could raise the value. r²SCAN tends to overestimate metals' moments.", "PBEsol": 110.0, "r²SCAN": 129.0, "LDA": 105.0}, {"member": "50.0 at.% Mo", "note": "Its moments began parallel, and its electrons' spins never flip. Unaligned moments or spin–orbit coupling could raise the value. r²SCAN tends to overestimate metals' moments.", "PBEsol": 108.0, "r²SCAN": 120.0, "LDA": 106.0}, {"member": "65.0 at.% Mo", "note": "Its moments began parallel, and its electrons' spins never flip. Unaligned moments or spin–orbit coupling could raise the value. r²SCAN tends to overestimate metals' moments.", "PBEsol": 103.0, "r²SCAN": 111.0, "LDA": 102.0}], "agreement": {"margin": 10.0, "all methods": {"on_each_member's_sign": {"agree": 3, "disagree": 0}, "on_each_pair's_order": {"agree": 0, "disagree": 0, "too_close_to_tell": 3}}, "r²SCAN against PBEsol": {"on_each_member's_sign": {"agree": 3, "disagree": 0}, "on_each_pair's_order": {"agree": 0, "disagree": 0, "too_close_to_tell": 3}, "mean_difference": 13.0, "mean_absolute_difference_as_percent_of_the_mean_size": 12.1, "mean_absolute_difference_in_changes_between_members_as_percent_of_their_mean_size": null}, "LDA against PBEsol": {"on_each_member's_sign": {"agree": 3, "disagree": 0}, "on_each_pair's_order": {"agree": 0, "disagree": 0, "too_close_to_tell": 3}, "mean_difference": -2.67, "mean_absolute_difference_as_percent_of_the_mean_size": 2.5, "mean_absolute_difference_in_changes_between_members_as_percent_of_their_mean_size": null}}}]}